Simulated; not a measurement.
{"formula": "Co3ZnB2", "space_group": "C2/m", "property": "electric field gradients and quadrupole couplings", "method": {"name": "r²SCAN", "program": "dft", "known_error": "In our tests on 74 crystals, none a known magnet or with a U, 83 quadrupole couplings lay typically 10% from the measured ones, but small ones can be far off, and in four salts with nearly degenerate d orbitals Fe's Mössbauer splittings were mostly 1.6 to 3 times too large."}, "notes": ["The gradients are for atoms at rest. Vzz is the tensor's principal value of largest size. A coupling is the size of eQVzz/h, for the isotope's tabulated quadrupole moment Q (Stone, IAEA, INDC(NDS)-0833, 2021). A site's number counts its element's sites in the structure's order.", "The gradients are those of the magnetic state, whose order, uneven filling of the orbitals or slight distortion can give a site a gradient or an asymmetry that the structure's symmetry forbids. Where it makes a site's atoms differ, the largest is given. An NQR line leaves out the hyperfine field of that order, which would split it.", "The remaining notes are on the crystal's structure and ground state.", "r²SCAN puts the magnetic metals Cr, Fe and Co too low in energy beside many of their compounds, so one that has been made can seem unstable, most of all where that element is among its competing phases.", "r²SCAN can give a metal moments that are too large, or that the real one lacks, and can choose the wrong order."], "caution": "Some of these results are doubtful; see the notes after them.", "values": {"sites": {"Co1": {"Vzz_1e21_V_per_m2": -2.49, "asymmetry": 0.3, "isotope": "59Co", "quadrupole_coupling_size_MHz": 25.3, "highest_NQR_line_MHz": 5.38}, "Co2": {"Vzz_1e21_V_per_m2": 4.32, "asymmetry": 0.23, "isotope": "59Co", "quadrupole_coupling_size_MHz": 43.8, "highest_NQR_line_MHz": 9.35}, "Co3": {"Vzz_1e21_V_per_m2": 5.38, "asymmetry": 0.56, "isotope": "59Co", "quadrupole_coupling_size_MHz": 54.7, "highest_NQR_line_MHz": 11.3}, "Zn": {"Vzz_1e21_V_per_m2": -3.06, "asymmetry": 0.4, "isotope": "67Zn", "quadrupole_coupling_size_MHz": 9.03, "highest_NQR_line_MHz": 2.63}, "B1": {"Vzz_1e21_V_per_m2": 0.34, "asymmetry": 0.37, "Vzz_axis": "along c", "isotope": "11B", "quadrupole_coupling_size_MHz": 0.337, "highest_NQR_line_MHz": 0.173}, "B2": {"Vzz_1e21_V_per_m2": -0.21, "asymmetry": 0.34, "Vzz_axis": "at 73° to its shortest bond (to B)", "isotope": "11B", "quadrupole_coupling_size_MHz": 0.211, "highest_NQR_line_MHz": 0.107}}}, "structure": {"cell": {"a": 9.671, "b": 2.696, "c": 8.526, "beta": 100.63}, "sites": [["Co", "4i", 0.0121, 0, 0.2119], ["Co", "4i", 0.1343, 0, 0.5009], ["Co", "4i", 0.287, 0, 0.246], ["Zn", "4i", 0.3638, 0, 0.9799], ["B", "4i", 0.3406, 0, 0.6829], ["B", "4i", 0.4847, 0, 0.386]], "relaxed_in": "r²SCAN", "starting_structure": "a calculated one, made by putting other elements into a structure from the Materials Project or the Crystallography Open Database and relaxing it with the learned potential PET-OMat"}, "ground_state": {"method": "r²SCAN", "program": "dft", "energy_above_hull_meV_per_atom": 43, "magnetic_order": "antiferromagnetic"}, "notes_on_the_results": {"notes": ["By Löwdin's projections, B1's p orbital along the axis of Vzz holds 0.98 electrons, and the two across it 0.94 each on average; B2's p orbital along the axis of Vzz holds 0.97 electrons, and the two across it 0.90 each on average. These counts move charge from anions to cations, so they compare only between sites with like neighbours, and to about 0.03 electron. In our tests an imbalance of under 0.2 electron followed the gradient poorly.", "At Co1, Co2, Co3 and Zn, a coarser mesh of k-points may change the gradient by up to a quarter, or by 0.04 × 10²¹ V/m² where it is small.", "The remaining notes are on the crystal's structure and ground state.", "Against the structure on which the magnetic orders were first compared, the lowest one's relaxation strains the crystal by up to 2.9% and shifts atoms by up to 0.11 Å."]}, "run_times": {"this_property": ["r²SCAN single point with electric field gradients, 2 runs (24 atoms, spin-polarised): 2.2 min (378 k-points) and 4.2 min (864 k-points) on 16 vCPUs (AMD EPYC).", "r²SCAN single point (24 atoms, 480 k-points, spin-polarised): 2.2 min on 16 vCPUs (AMD EPYC).", "Together these used 2.3 vCPU-hours."]}}